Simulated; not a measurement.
{"formula": "Cs2Sc2ZrSe6", "space_group": "C2/m", "property": "refractive index and optical absorption", "method": {"name": "r²SCAN+rVV10 by independent particles, moved to HSE06's gap, without excitons, local fields, phonons or spin–orbit coupling", "program": "dft", "known_error": "In our tests on 54 crystals with direct gaps over 1.2 eV, it missed the refractive index measured below the gap by 3% on average, while Abbe numbers were about a quarter too high, and absorption near the edge was often only half the measured."}, "notes": ["The onsets share the error of HSE06's gap. In our tests on 150 semiconductors to which it gave 1 to 4 eV, HSE06 missed the measured gap by 0.3 eV on average, and was up to about 1 eV too narrow in ionic ones.", "The remaining notes are on the crystal's structure and ground state.", "The gap in r²SCAN+rVV10 is typically 20 to 30% too narrow, by our tests."], "caution": "Some of these results are doubtful; see the notes after them.", "values": {"refractive_index_at_long_wavelengths": 2.48, "electronic_permittivity": 6.15, "refractive_index_at_589_nm": 2.8, "refractive_index_at_589_nm_by_polarisation": {"perpendicular to the ab plane": 2.5, "along b": 2.94, "along a": 2.94}, "birefringence_at_long_wavelengths": 0.232, "birefringence_at_589_nm": 0.442, "abbe_number": null, "onset_of_direct_absorption_at_1_per_μm_eV": 2.56, "onset_above_band_gap_eV": 0.69, "onset_of_direct_absorption_at_10_per_μm_eV": 2.62, "direct_absorption_at_589_nm_per_μm": 0, "efficiency_of_an_ideal_solar_cell_0.5_μm_thick_by_direct_absorption_percent": 7.8}, "structure": {"cell": {"a": 6.764, "b": 11.722, "c": 8.757, "beta": 105.04}, "sites": [["Cs", "4g", 0, 0.1669, 0], ["Sc", "4h", 0, 0.3328, 0.5], ["Zr", "2c", 0, 0, 0.5], ["Se", "4i", 0.2737, 0, 0.3218], ["Se", "8j", 0.227, 0.1645, 0.6785]], "relaxed_in": "r²SCAN+rVV10", "starting_structure": "a calculated one from the Alexandria database"}, "ground_state": {"method": "r²SCAN+rVV10", "program": "dft", "energy_above_hull_meV_per_atom": 0, "magnetic_order": "none"}, "notes_on_the_results": {"notes": ["Every transition is moved up by 0.55 eV, which makes the least direct gap 2.56 eV, as in HSE06. The band gap in HSE06 is 1.87 eV, and without phonons nothing is absorbed between the two.", "The transition across r²SCAN+rVV10's least direct gap, at Γ, is allowed: its Kane energy 2|p|²/m is 2.34 eV, as a mean over polarisations. Several states lie at each end, and the Kane energy is summed over those at one end.", "Some polarisation reaches 1 per μm at 2.56 eV, and at 2.87 eV all of them do, a spread of 0.31 eV. The first polarisation lies along b and the last perpendicular to the ab plane, 90° apart.", "Up to 10 eV, the mean ε₂, smoothed by 0.1 eV, has peaks of 9.5 at 3.2 eV and 7.7 at 5.3 eV.", "The mean index rises by 0.6292 from 656 to 486 nm, for an Abbe number of 2.9, which doesn't count, since the crystal absorbs at or near those wavelengths.", "Sunlight (AM1.5G) offers 17.7 mA/cm² above the band gap of 1.87 eV, of which a film 500 nm thick on a mirror, with no reflection at its front, absorbs 5.5 by direct transitions. With only the radiative loss of a perfect absorber with that gap, a film's efficiency would be 7.8%. With so indirect a gap a real film also absorbs with a phonon's help, as silicon does, and could be far more efficient.", "Spin–orbit coupling, which is left out, narrows the least direct gap by 0.18 eV, and may move the onsets by as much."]}, "run_times": {"this_property": ["HSE06 single point with band energies (11 atoms, 45 k-points, bands at 5 k-points): 23 s on 16 vCPUs (Intel Xeon).", "r²SCAN+rVV10 single point with independent-particle optics (11 atoms, 48 k-points, 148 bands, k·p interpolation between the k-points): 1.9 min on 4 vCPUs (Intel Xeon).", "r²SCAN+rVV10 single point with independent-particle optics (11 atoms, 48 k-points, 1 k-point for the optics, 37 empty bands): 52 s on 4 vCPUs (Intel Xeon).", "Together these used 17 vCPU-minutes."]}}